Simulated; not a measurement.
{"formula": "CuAlSe2", "space_group": "I-42d", "property": "point defect", "of": {"defect": "interstitial Cu"}, "method": {"name": "HSE06 supercell at one k-point, with the atoms held where r²SCAN left them after a search in PBEsol, and corrected for its size", "program": "VASP 6.6.1, with our DFT code for the band gap and the permittivities, and pydefect 0.10.1 for the correction", "known_error": "This sort of defect wasn't checked systematically, but donors' levels deeper than 0.1 eV were 0.3 eV from measured ones on average, and anion vacancies' 0.5 eV."}, "notes": ["Charges from +3 to −1 were calculated, in a supercell of 48 atoms whose images lie 10.4 Å apart. There, at one k-point, VASP relaxed nine defect structures with PBEsol, and then, with r²SCAN, the best at each charge that the defect held. A relaxation stops, often at its first step in the second functional, once it is predicted to gain under 4 meV more in the first or 8 meV in the second, and that gain is counted. One that runs out of steps may have up to 50 meV left. The size correction (after Kumagai and Oba) uses a static permittivity of 8.8 to 9.0 by axis.", "Where Cu has a partly filled d or f shell, its levels are less sure, since its structures and spins are r²SCAN's, and a hybrid too can misplace such a shell.", "Only a few of its possible places were calculated, so a lower one may have been missed. Only the nearest neighbours are listed, so longer bonds may be left out.", "The remaining notes are on the crystal's structure and ground state.", "r²SCAN puts Cu's and Ag's filled d levels too high, so such a compound's gap is typically 0.6 to 1.1 eV too narrow, and can close."], "values": {"host_band_gap_eV": 2.28, "stable_charges": [1, -1], "further_charges_may_be_stable": true, "transition_levels": [{"charges": "+1/-1", "above_valence_band_eV": 2.09, "below_conduction_band_eV": 0.19}]}, "structure": {"cell": {"a": 5.595, "c": 11.046}, "sites": [["Cu", "4a", 0, 0, 0], ["Al", "4b", 0, 0, 0.5], ["Se", "8d", 0.2526, 0.25, 0.125]], "relaxed_in": "r²SCAN", "starting_structure": "a measured one from the Crystallography Open Database"}, "ground_state": {"method": "r²SCAN", "program": "our DFT code", "energy_above_hull_meV_per_atom": 0, "magnetic_order": "none"}, "notes_on_the_results": {"notes": ["VASP then ran HSE06 on three of the defect's structures and on the perfect cell, with the atoms held. Those are the states that were stable in r²SCAN or might become so, and the hybrid hasn't tested any other charge. The valence-band top is the perfect cell's highest level, moved by r²SCAN's step from its k-point to the true top, and the gap of 2.3 eV is HSE06's by our DFT code.", "As the Fermi level rises through the gap, the defect's charge goes from +1 to −1. (+1/−1) lies 2.09 eV above the valence-band top and 0.19 eV below the conduction-band bottom. It takes more than one electron at once, but there the charge 0 lies 0.05 eV higher, so near that a negative U isn't shown.", "Counting from the valence-band top, the study from r²SCAN's energies, in the same gap, has (+1/0) at 1.96 eV; (0/−1) at 1.98 eV.", "At a charge of +1, it has 4 Se at 2.48 to 2.53 Å, 3 Cu at 2.66 Å and 3 Al at 2.83 to 2.89 Å. At a charge of −1, it has 2 Al at 2.37 Å, 1 Se at 2.38 Å and 2 Cu at 2.40 Å."]}, "run_times": {"this_property": ["Our DFT code, r²SCAN single point (8 atoms, 75 k-points): 9 s on 4 vCPUs (Intel Xeon).", "Our DFT code, HSE06 single point with band energies (8 atoms, 75 k-points, bands at 1 k-point): 74 s on 16 vCPUs (Intel Xeon).", "Our DFT code, r²SCAN single point with band energies (8 atoms, 147 k-points, bands at 4 k-points): 14 s on 4 vCPUs (Intel Xeon).", "Our DFT code, r²SCAN DFPT Γ-point phonons, permittivity and Born charges with their ground state (8 atoms, 5×5×5 k-mesh, 6×6×6 k-mesh for the field's response in a reduced basis): 4.8 min on 16 vCPUs (Intel Xeon).", "pydefect, finite-size charge corrections, 15 runs: 2 to 4 s each on 4 vCPUs, summing to 33 s.", "Its runs, timed or not, include those on the perfect crystal, and the semilocal search for the defect's structures."]}}